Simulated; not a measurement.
{"material": "GaN with Ca on 8.33% of the cation sites and Hf on 8.33% of the cation sites, as a (0001) film at +2% biaxial strain", "series": ["GaN with 4 X on cation sites and 4 Hf on cation sites, in a cell of 48 formula units, as a film at +2% strain: the element X changes", "GaN with 4 Ca on cation sites and 4 X on cation sites, in a cell of 48 formula units, as a film at +2% strain: the element X changes", "GaN with 4 Ca on cation sites and 4 Hf on cation sites, in a cell of 48 formula units, as a film: the strain changes", "GaN with n Ca on cation sites and n Hf on cation sites, in a cell of 48 formula units, as a film at +2% strain: the number n changes"], "method": "Plane-wave PAW DFT in our DFT code, with static nuclei, in a neutral periodic cell of 48 formula units, Ga40Ca4Hf4N48. Structures were searched with the learned potential PET-MAD, which also proposed the steps, and relaxed on r²SCAN+rVV10's forces at the k-point (¼, ¼, ¼). Values in r²SCAN, PBEsol and LDA are each relaxed again in that functional, on its own lattice, and HSE06's are single points on the r²SCAN+rVV10 structures. Energies, gaps and charges are taken on four k-points that include Γ, after a search for lower electronic states, which also tries spin in the main method, and in the others if the gap is narrow. A gap is between the last filled and the first empty level there, a defect's included. The smooth cutoff is centred at 570 eV, or 510 eV in HSE06. The film is a bulk cell with no surfaces, whose plane is held at this strain from the same composition's stress-free wurtzite phase (positive is tensile). Its height is free. The cations are in one fixed quasi-random arrangement. Coordinations are Hoppe's effective ones, with their weighted bond lengths. The layered structure is the wurtzite's own cell, relaxed with each column's mean buckling held at zero, so it needn't be a minimum. Two cells' levels are lined up by the mean electrostatic potential at their N atoms. There is no vibrational, surface or interface energy.", "known_errors": ["The checks against measurements give mean differences, for r²SCAN+rVV10 unless another method is named. Our marks were set beforehand. A value's is in brackets, and changes between compositions or stresses have to be within 50% of their size, with 80% going the right way.", "The lattice constant a, against AlScN and GaScN films: 0.8% off on 13 values (mark 1%); the changes are 31% off; 9 of 9 go the right way. This met our marks.", "The ratio c/a, against AlScN, AlBN, GaScN and ZnMgO films: 0.9% off on 20 values (mark 1.5%); the changes are 33% off; 12 of 12 go the right way. This met our marks.", "The HSE06 gap, against AlScN, AlBN, AlYN and ZnMgO films: 12% off on 13 values (mark 10%); the changes are 39% off; 7 of 8 go the right way. This missed our marks.", "The dopant's share past which rock salt is lower than wurtzite, against where it first appears in films: 33% off on 4 values (mark 25%). This missed our marks. It's 49% against 35 to 40% in AlScN, 37% against 58% in ZnMgO, and 19% against 30% in AlCrN.", "Other dopants weren't checked, nor the effects of vacancies or strain.", "VASP's r²SCAN+rVV10 differs by 1% on 7 energies (of 339 meV per formula unit on average).", "In undoped crystals, on 33 energies (of 350 meV per formula unit on average), the differences from the RPA are 3% for r²SCAN+rVV10, 5% for r²SCAN, 9% for PBEsol, 6% for LDA and 4% for HSE06.", "A doped cell's stress-free phases are searched twice, the second time harder. So a lower form may remain.", "Another quasi-random arrangement of the dopants changed 36 energies between phases by 5% on average, and 27 meV per formula unit at most."], "energy_over_the_wurtzite_phase_meV_per_formula_unit": {"layered hexagonal (held flat)": {"r²SCAN+rVV10": 345.9, "r²SCAN": 350.0, "PBEsol": 324.2, "LDA": 335.6, "HSE06": 357.8, "methods_agree_on_the_sign": "yes"}}, "lowest_of_these": {"r²SCAN+rVV10": "wurtzite", "r²SCAN": "wurtzite", "PBEsol": "wurtzite", "LDA": "wurtzite", "HSE06": "wurtzite"}, "changes": {"from": "GaN with Ca on 8.33% of the cation sites and Hf on 8.33% of the cation sites, as a (0001) film at 0% biaxial strain", "the layered hexagonal (held flat) phase's energy over the wurtzite phase's, in meV per formula unit": {"r²SCAN+rVV10": -94.2, "r²SCAN": -87.2, "PBEsol": -90.9, "LDA": -97.4, "HSE06": -88.8, "methods_agree_on_the_sign": "yes"}, "the wurtzite phase's gap, in eV": {"r²SCAN+rVV10": -0.18, "r²SCAN": -0.18, "PBEsol": -0.16, "LDA": -0.16, "HSE06": -0.19, "methods_agree_on_the_sign": "yes"}, "the wurtzite phase's last filled and first empty levels, in eV": {"HSE06": [0.05, -0.14]}}, "phases": {"wurtzite": {"search": "PET-MAD relaxed 17 starts, of which 17 kept this phase, and r²SCAN+rVV10 refined 1.", "r²SCAN+rVV10": {"a_A": 3.328, "c_A": 5.147, "c_over_a": 1.547, "mean_u": 0.3884, "least_and_most_buckling_of_a_column_A": [0.28, 0.66], "volume_per_cation_site_A3": 24.68, "by_element": {"Ga": {"coordination": 3.9, "bond_A": 1.97, "bader_charge_e": 1.64}, "Ca": {"coordination": 4.0, "bond_A": 2.289, "bader_charge_e": 1.47}, "Hf": {"coordination": 4.1, "bond_A": 2.073, "bader_charge_e": 2.36}, "N": {"coordination": 3.8, "bond_A": 1.986, "bader_charge_e": -1.69}}, "mean_stress_in_the_plane_GPa": 6.6}, "r²SCAN": {"a_A": 3.335, "c_A": 5.161}, "PBEsol": {"a_A": 3.331, "c_A": 5.153}, "LDA": {"a_A": 3.3, "c_A": 5.104}, "gap_eV": {"r²SCAN+rVV10": 1.88, "r²SCAN": 1.88, "PBEsol": 1.45, "LDA": 1.65, "HSE06": 2.75}}, "layered hexagonal (held flat)": {"r²SCAN+rVV10": {"a_A": 3.328, "c_A": 4.819, "c_over_a": 1.448, "mean_u": 0.5, "least_and_most_buckling_of_a_column_A": [0.0, 0.0], "volume_per_cation_site_A3": 23.1, "by_element": {"Ga": {"coordination": 3.3, "bond_A": 1.908, "bader_charge_e": 1.68}, "Ca": {"coordination": 4.4, "bond_A": 2.229, "bader_charge_e": 1.41}, "Hf": {"coordination": 4.4, "bond_A": 2.07, "bader_charge_e": 2.37}, "N": {"coordination": 3.2, "bond_A": 1.931, "bader_charge_e": -1.71}}, "mean_stress_in_the_plane_GPa": -8.5}, "r²SCAN": {"a_A": 3.335, "c_A": 4.856}, "PBEsol": {"a_A": 3.331, "c_A": 4.821}, "LDA": {"a_A": 3.3, "c_A": 4.771}, "gap_eV": {"r²SCAN+rVV10": 1.73, "r²SCAN": 1.7, "PBEsol": 1.29, "LDA": 1.53, "HSE06": 2.52}, "last_filled_and_first_empty_levels'_shifts_from_the_wurtzite_phase_eV": {"HSE06": [0.47, 0.25]}}}, "r²SCAN+rVV10_structure_of_the_wurtzite_phase": {"cell_A": [[9.983, 0.0, 0.0], [0.0, 11.527, 0.0], [0.0, 0.0, 10.293]], "fractional_positions": {"Ga": "0.0005 0.9991 0.0000; 0.1647 0.2462 0.9971; 0.0009 0.1627 0.2512; 0.1598 0.4066 0.2513; 0.9968 0.9989 0.5030; 0.1617 0.2503 0.5033; 0.9976 0.1666 0.7499; 0.1630 0.4108 0.7491; 0.0065 0.5021 0.9962; 0.1575 0.7556 0.0025; 0.0005 0.6708 0.2565; 0.1578 0.9227 0.2527; 0.9954 0.5005 0.5072; 0.1552 0.7563 0.5039; 0.9986 0.6684 0.7491; 0.1610 0.9197 0.7533; 0.3295 0.9971 0.0015; 0.5003 0.2539 0.0023; 0.3311 0.1724 0.2474; 0.5031 0.4042 0.2549; 0.5023 0.2441 0.4998; 0.3324 0.1569 0.7529; 0.3299 0.4914 0.0121; 0.4993 0.7513 0.9994; 0.5072 0.9273 0.2558; 0.5095 0.7550 0.5045; 0.4957 0.9156 0.7500; 0.8329 0.2512 0.9947; 0.6678 0.1599 0.2540; 0.6723 0.9970 0.5077; 0.8343 0.2463 0.5033; 0.6667 0.1670 0.7469; 0.8382 0.4192 0.7540; 0.6627 0.4996 0.9953; 0.8433 0.7506 0.9973; 0.8349 0.9240 0.2555; 0.6769 0.5014 0.5078; 0.8374 0.7530 0.5052; 0.6762 0.6723 0.7507; 0.8417 0.9150 0.7506", "Ca": "0.3325 0.0065 0.4894; 0.5033 0.4068 0.7430; 0.3301 0.6688 0.7600; 0.6666 0.0024 0.9806", "Hf": "0.3277 0.6713 0.2278; 0.3280 0.4958 0.4820; 0.8376 0.4133 0.2423; 0.6710 0.6717 0.2450", "N": "0.9973 0.0034 0.1906; 0.1607 0.2478 0.1872; 0.9986 0.1651 0.4417; 0.1459 0.4127 0.4388; 0.9986 0.0053 0.6922; 0.1638 0.2456 0.6944; 0.9973 0.1663 0.9411; 0.1674 0.4138 0.9439; 0.0086 0.5058 0.1895; 0.1525 0.7590 0.1940; 0.9959 0.6624 0.4441; 0.1421 0.9092 0.4353; 0.0013 0.4994 0.6966; 0.1447 0.7619 0.6892; 0.0037 0.6635 0.9416; 0.1638 0.9176 0.9476; 0.3319 0.0023 0.2000; 0.5045 0.2449 0.1936; 0.3297 0.2008 0.4297; 0.5172 0.4149 0.4481; 0.3271 0.9945 0.7087; 0.4968 0.2188 0.6815; 0.3335 0.1667 0.9468; 0.4946 0.4211 0.9655; 0.3314 0.4874 0.2160; 0.5032 0.7621 0.1940; 0.3322 0.6759 0.4374; 0.5238 0.9088 0.4400; 0.3103 0.4890 0.6708; 0.5221 0.7564 0.6888; 0.3278 0.6612 0.9954; 0.4752 0.9026 0.9376; 0.6713 0.0008 0.2024; 0.8342 0.2422 0.1901; 0.6710 0.1644 0.4443; 0.8354 0.4144 0.4409; 0.6727 0.9985 0.7029; 0.8343 0.2540 0.6922; 0.6654 0.1965 0.9315; 0.8369 0.4213 0.9510; 0.6618 0.4975 0.1930; 0.8431 0.7559 0.1918; 0.6738 0.6645 0.4417; 0.8349 0.9158 0.4463; 0.6914 0.5126 0.6924; 0.8378 0.7518 0.6931; 0.6688 0.6678 0.9505; 0.8580 0.9043 0.9359"}}, "run_times": ["one phase's search with PET-MAD, and its r²SCAN+rVV10 relaxations in our DFT code, 2 runs (96 atoms): 164 to 290 s each on 8 vCPUs (AMD EPYC).", "one phase's r²SCAN+rVV10 relaxations in our DFT code as a clamped film, with starts and steps from PET-MAD (96 atoms): 255 s on 8 vCPUs (Intel Xeon).", "one route's r²SCAN+rVV10 relaxations and elastic bands in our DFT code, with starts and steps from PET-MAD (96 atoms): 709 s on 8 vCPUs (AMD EPYC 9755).", "r²SCAN+rVV10 single points in our DFT code, with a search for lower electronic states and Bader charges (96 atoms): 851 s on 8 vCPUs (AMD EPYC 9755).", "the phases, bands and saddle relaxed again in r²SCAN, in our DFT code, with steps from PET-MAD (96 atoms): 631 s on 8 vCPUs (AMD EPYC 9755).", "r²SCAN single points in our DFT code, with a search for lower electronic states (96 atoms): 313 s on 8 vCPUs (AMD EPYC 9755).", "the phases, bands and saddle relaxed again in PBEsol, in our DFT code, with steps from PET-MAD (96 atoms): 462 s on 8 vCPUs (AMD EPYC 9755).", "PBEsol single points in our DFT code, with a search for lower electronic states (96 atoms): 73 s on 8 vCPUs (AMD EPYC 9755).", "the phases, bands and saddle relaxed again in LDA, in our DFT code, with steps from PET-MAD (96 atoms): 521 s on 8 vCPUs (AMD EPYC 9755).", "LDA single points in our DFT code, with a search for lower electronic states (96 atoms): 75 s on 8 vCPUs (AMD EPYC 9755).", "HSE06 single points in our DFT code, with a search for lower electronic states (96 atoms): 36 s on one H100."]}